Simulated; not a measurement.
{"subject": "Diffusion of Sb in place of Si, with one Si vacancy, along the coincidence interface of Si-terminated CoSi2(111) with Ta-terminated WC-type TaN(0001)", "series": ["Vacancies, alone or with a guest, diffusing along the coincidence interface of Si-terminated CoSi2(111) with Ta-terminated WC-type TaN(0001), in which the moving element changes", "Diffusion of Sb in place of Si, with one Si vacancy, along interfaces of CoSi2 (fluorite), in which the liner or cap changes"], "method": "Plane-wave PAW r²SCAN, at a cutoff of 510 eV, with no spin–orbit coupling, zero-point energy, tunnelling or entropy. The periodic cell has 189 sites and one defect, 9.9 Å from its images. Its size is fixed, as are the atoms at its second interface, 15.5 Å away through the CoSi2 and 11.0 Å on the other side. The perfect crystal's cell has 96 sites, and meshes that are about as dense. A learned potential proposed the defect's forms and the hops between them, some of several atoms at once, from 4.5 Å into the CoSi2, where heights are negative, to 1.0 Å beyond the interface. The guest wasn't tried on the sites of the TaN or inside that, where it may lie lower. An optimiser of ours then relaxed on r²SCAN's forces the forms that might be lowest, and the forms and saddles of the lowest routes, aiming at 0.03 eV/Å, on 4 k-points and with a Gaussian smearing of 0.25 eV. Those runs had no spin. It passed by those of the host's hops that the potential, corrected by the case's DFT results, put about 0.3 eV or more under their route's top. For some lesser hop it found only a path that stays under the route's top, and no saddle. Hops in which atoms pass from site to site in a ring round the cell, or that take an antisite about half its width from the rest of the defect, were left out. Each relaxed hop was traced from end to end, in steps that move no atom by more than about 1 Å, so a short one may have no points but its ends and its top. No frequencies were calculated. Each energy is a single point on 24 k-points, with a search for lower electronic states, extrapolated from a smearing of 0.15 eV. There the program solves a few k-points and interpolates to the rest, and the search's trials take a coarser mesh. The other methods are such single points on r²SCAN's deciding structures, on 24 k-points, scaled to their own volume of CoSi2: PBEsol (480 eV, lengths × 0.9993) and RPBE (480 eV, lengths × 1.0144). Lengths, charges and moments are r²SCAN's. A route is a chain of hops that carries Sb on without end, at least partly along the named direction, and its migration barrier is its highest point over that defect's lowest form. A guest and its vacancy or extra atom travel together, within about half the cell's width, so routes on which they part are left out. Of the host's atoms only Si was sent from site to site, so forms and routes with antisites weren't sought, though any that turned up count. They could raise or lower the barrier. Each migration barrier counts from the lowest state in its own cell, so where the interface binds the mover it can have a higher one than the crystal and still carry more.", "known_errors": "In random cases without a gap, a second search, twice as hard and on another potential, changed the easiest direction's value by 0.03 eV on average (2% of the mean value), and by over 0.1 eV in 4 of 32, and the other direction's by 0.02 eV on average (1% of the mean value), and by over 0.1 eV in 3 of 32. In tests, mostly of metals' grain boundaries, a new search in a cell of about twice the area changed the easiest direction's value by 0.15 eV on average (8% of the mean value), and by over 0.1 eV in 7 of 12, and the other direction's by 0.13 eV on average (6% of the mean value), and by over 0.1 eV in 3 of 11. One ordered boundary or interface at 0 K isn't a real one, which is more disordered and has many routes. ", "lab_check": "This sort missed its lab check, of activation energies along wires' interfaces. Differences between liners or caps were off by 0.39 eV, or 128% of their measured size. Real liners and caps are often amorphous, and ours are crystals.", "clean_interface": {"method": "r²SCAN", "surface_cells_of_wire_and_partner": [7, 12], "angle_between_their_shortest_lattice_vectors_deg": 10.9, "wire_strain_percent": 0, "partner_principal_strains_percent": [-2.2, -2.2], "wire_thickness_A": 15.5, "partner_thickness_A": 11.0, "wire_atoms_in_a_full_layer": 21, "wire_atoms_added_at_the_interface": 0, "wires_outer_layers": [{"atoms": 21, "spacing_from_the_partners_first_layer_A": 2.78}], "pairs_across_the_interface": {"Co-N": {"shortest_A": 3.96}, "Co-Ta": {"shortest_A": 2.75, "within_3.55_A": {"pairs_per_nm2": 21.0, "mean_A": 3.06}}, "Si-N": {"shortest_A": 3.57}, "Si-Ta": {"shortest_A": 2.42, "within_3.37_A": {"pairs_per_nm2": 25.7, "mean_A": 2.79}}}, "a_layer_of_the_wire": "It has 3 planes, over which its values are means. The outermost plane is 2.15 Å from the partner's first layer.", "work_of_separation_J_m2": 3.88, "work_of_parting_one_layer_within_the_wire_J_m2": 2.96, "found_by": "learned potentials' searches over translations and the number of the wire's formula units, with the lowest forms relaxed in r²SCAN. The orientation and termination were chosen, and the interface was kept sharp."}, "in_the_perfect_crystal": [{"defect": "Sb in place of Si, with one Si vacancy", "searched": {"PET-MAD": {"starts": 105, "forms": 17, "paths": 30}, "r²SCAN": {"forms": 7, "paths": 5}}, "forms": [{"form": "A", "Sb": {"neighbours_A": {"Co": [2.38, 2.39, 2.44, 2.44], "Si": [2.75, 2.75, 2.75, 2.75, 2.83]}, "next_atom_beyond_those_A": 3.71, "Voronoi_volume_A3": 16.2, "from_the_nearest_Si_site_A": 0.13, "Bader_charge_e": 0.3}, "emptiest_Si_site_before_it_was_emptied": {"neighbours_A": {"Co": [2.3, 2.3, 2.3, 2.3], "Si": [2.66, 2.66, 2.66, 2.66, 2.66, 2.66]}, "next_atom_beyond_those_A": 3.76, "Voronoi_volume_A3": 13.5}, "nearest_atom_to_that_site_now_A": 2.14, "Sb_to_that_A": 2.53, "over_the_lowest_form_eV": {"r²SCAN": 0.0}}, {"form": "B", "Sb": {"neighbours_A": {"Co": [2.42, 2.53, 2.54], "Si": [2.65, 2.65, 2.89, 2.89, 3.05]}, "next_atom_beyond_those_A": 3.39, "Voronoi_volume_A3": 18.7, "from_the_nearest_Si_site_A": 0.43, "Bader_charge_e": 0.18}, "emptiest_Si_site_before_it_was_emptied": {"neighbours_A": {"Co": [2.3, 2.3, 2.3, 2.3], "Si": [2.66, 2.66, 2.66, 2.66, 2.66, 2.66]}, "next_atom_beyond_those_A": 3.76, "Voronoi_volume_A3": 13.5}, "nearest_atom_to_that_site_now_A": 2.18, "Sb_to_that_A": 2.32, "host_atoms_well_off_their_sites": 1, "over_the_lowest_form_eV": {"r²SCAN": 0.03}}, {"form": "C", "Sb": {"neighbours_A": {"Co": [2.42, 2.55, 2.57], "Si": [2.64, 2.67, 2.91, 2.91, 3.05]}, "next_atom_beyond_those_A": 3.39, "Voronoi_volume_A3": 19.1, "from_the_nearest_Si_site_A": 0.47, "Bader_charge_e": 0.16}, "emptiest_Si_site_before_it_was_emptied": {"neighbours_A": {"Co": [2.3, 2.3, 2.3, 2.3], "Si": [2.66, 2.66, 2.66, 2.66, 2.66, 2.66]}, "next_atom_beyond_those_A": 3.76, "Voronoi_volume_A3": 13.5}, "nearest_atom_to_that_site_now_A": 2.15, "Sb_to_that_A": 2.28, "host_atoms_well_off_their_sites": 1, "over_the_lowest_form_eV": {"r²SCAN": 0.4}}, {"form": "D", "Sb": {"neighbours_A": {"Co": [2.47, 2.47, 2.48], "Si": [2.64, 2.65, 2.65, 2.91, 2.91, 2.92]}, "next_atom_beyond_those_A": 3.48, "Voronoi_volume_A3": 17.4, "from_the_nearest_Si_site_A": 0.34, "Bader_charge_e": 0.1}, "emptiest_Si_site_before_it_was_emptied": {"neighbours_A": {"Co": [2.3, 2.3, 2.3, 2.3], "Si": [2.66, 2.66, 2.66, 2.66, 2.66, 2.66]}, "next_atom_beyond_those_A": 3.76, "Voronoi_volume_A3": 13.5}, "nearest_atom_to_that_site_now_A": 2.15, "Sb_to_that_A": 3.48, "host_atoms_well_off_their_sites": 1, "over_the_lowest_form_eV": {"r²SCAN": 0.51}}], "main_hops": [{"hop": 1, "between_forms": ["A", "A"], "atoms_that_move_A": [["Sb", 2.4]], "Sb_at_the_top": {"neighbours_A": {"Co": [2.3, 2.31]}, "next_atom_beyond_those_A": 2.96, "Voronoi_volume_A3": 17.6, "Bader_charge_e": 0.41}, "top_over_its_two_ends_eV": {"r²SCAN": [1.47, 1.47]}, "top_over_the_lowest_form_eV": {"r²SCAN": 1.47}}, {"hop": 2, "between_forms": ["D", "C"], "atoms_that_move_A": [["Si", 2.77]], "Si_at_the_top": {"neighbours_A": {"Co": [2.21, 2.8, 2.84], "Si": [2.47, 2.5], "Sb": [2.67]}, "next_atom_beyond_those_A": 3.01, "Voronoi_volume_A3": 16.9, "Bader_charge_e": 0.27}, "top_over_its_two_ends_eV": {"r²SCAN": [1.11, 1.22]}, "top_over_the_lowest_form_eV": {"r²SCAN": 1.62}}], "lowest_route_in_any_direction": {"hops_in_a_repeat": 20, "repeat_A": 3.76, "highest_hop": 2, "migration_barrier_eV": {"r²SCAN": 1.62, "PBEsol": 1.43, "RPBE": 1.36}}}], "at_the_interface": [{"defect": "Sb in place of Si, with one Si vacancy", "searched": {"PET-MAD": {"starts": 645, "forms": 465, "paths": 529}, "r²SCAN": {"forms": 72, "paths": 34, "further_tops_looked_at": 22}}, "forms": [{"form": "A", "Sb": {"height_A": -3.64, "neighbours_A": {"Co": [2.46, 2.47, 2.56, 2.61], "Si": [2.77, 2.92, 2.96, 2.96, 3.08]}, "next_atom_beyond_those_A": 3.27, "Voronoi_volume_A3": 18.6, "from_the_nearest_Si_site_A": 0.31, "Bader_charge_e": 0.28}, "emptiest_Si_site_before_it_was_emptied": {"height_A": -2.48, "neighbours_A": {"Co": [2.24, 2.25, 2.47, 2.48], "Si": [2.44, 2.56, 2.58, 2.6, 2.62, 2.77]}, "next_atom_beyond_those_A": 3.72, "Voronoi_volume_A3": 13.1}, "nearest_atom_to_that_site_now_A": 2.05, "Sb_to_that_A": 2.52, "host_atoms_well_off_their_sites": 1, "over_the_lowest_form_eV": {"r²SCAN": 0.0}}, {"form": "B", "Sb": {"height_A": -3.72, "neighbours_A": {"Co": [2.38, 2.49, 2.5, 2.5], "Si": [2.72, 2.72, 2.79, 2.84, 3.01]}, "next_atom_beyond_those_A": 3.23, "Voronoi_volume_A3": 16.8, "from_the_nearest_Si_site_A": 0.34, "Bader_charge_e": 0.34}, "emptiest_Si_site_before_it_was_emptied": {"height_A": -2.44, "neighbours_A": {"Co": [2.26, 2.34, 2.35, 2.38], "Si": [2.56, 2.56, 2.59, 2.63, 2.63, 2.64]}, "next_atom_beyond_those_A": 3.31, "Voronoi_volume_A3": 12.9}, "nearest_atom_to_that_site_now_A": 2.28, "Sb_to_that_A": 2.28, "over_the_lowest_form_eV": {"r²SCAN": 1.33}}, {"form": "C", "Sb": {"height_A": -2.55, "neighbours_A": {"Co": [2.38, 2.47, 2.54, 2.59], "Si": [2.67, 2.76, 2.79, 2.81, 2.89]}, "next_atom_beyond_those_A": 3.45, "Voronoi_volume_A3": 17.2, "from_the_nearest_Si_site_A": 0.49, "Bader_charge_e": 0.29}, "emptiest_Si_site_before_it_was_emptied": {"height_A": -3.95, "neighbours_A": {"Co": [2.29, 2.3, 2.3, 2.45], "Si": [2.6, 2.62, 2.64, 2.65, 2.68, 2.7]}, "next_atom_beyond_those_A": 3.55, "Voronoi_volume_A3": 13.6}, "nearest_atom_to_that_site_now_A": 2.21, "Sb_to_that_A": 2.21, "over_the_lowest_form_eV": {"r²SCAN": 1.58}}, {"form": "D", "Sb": {"height_A": -2.48, "neighbours_A": {"Co": [2.37, 2.44, 2.47, 2.49], "Si": [2.63, 2.69, 2.69, 2.7, 2.74, 2.79]}, "next_atom_beyond_those_A": 3.4, "Voronoi_volume_A3": 14.7, "from_the_nearest_Si_site_A": 0.21, "Bader_charge_e": 0.22}, "emptiest_Si_site_before_it_was_emptied": {"height_A": -1.19, "neighbours_A": {"Co": [2.15, 2.26, 2.28], "Si": [2.39, 2.52, 2.67], "Ta": [2.42]}, "next_atom_beyond_those_A": 3.28, "Voronoi_volume_A3": 13.6}, "nearest_atom_to_that_site_now_A": 1.52, "Sb_to_that_A": 5.58, "host_atoms_well_off_their_sites": 1, "over_the_lowest_form_eV": {"r²SCAN": 1.61}}, {"form": "E", "Sb": {"height_A": -2.56, "neighbours_A": {"Co": [2.37, 2.45, 2.53, 2.53], "Si": [2.68, 2.7, 2.78, 2.8, 2.83]}, "next_atom_beyond_those_A": 3.47, "Voronoi_volume_A3": 16.7, "from_the_nearest_Si_site_A": 0.25, "Bader_charge_e": 0.27}, "emptiest_Si_site_before_it_was_emptied": {"height_A": -3.93, "neighbours_A": {"Co": [2.3, 2.3, 2.3, 2.46], "Si": [2.59, 2.62, 2.63, 2.66, 2.7, 2.71]}, "next_atom_beyond_those_A": 3.5, "Voronoi_volume_A3": 13.6}, "nearest_atom_to_that_site_now_A": 2.18, "Sb_to_that_A": 2.38, "over_the_lowest_form_eV": {"r²SCAN": 1.87}}], "main_hops": [{"hop": 1, "between_forms": ["E", "B"], "atoms_that_move_A": [["Sb", 2.03]], "Sb_at_the_top": {"height_A": -2.98, "neighbours_A": {"Co": [2.32, 2.41]}, "next_atom_beyond_those_A": 2.74, "Voronoi_volume_A3": 18.0, "Bader_charge_e": 0.38}, "top_over_its_two_ends_eV": {"r²SCAN": [0.57, 1.11]}, "top_over_the_lowest_form_eV": {"r²SCAN": 2.44}}, {"hop": 2, "between_forms": ["D", "C"], "atoms_that_move_A": [["Si", 2.66], ["Si", 1.73]], "Si_at_the_top": {"height_A": -3.03, "neighbours_A": {"Co": [2.11, 2.21]}, "next_atom_beyond_those_A": 2.59, "Voronoi_volume_A3": 15.5, "Bader_charge_e": 0.57}, "top_over_its_two_ends_eV": {"r²SCAN": [1.24, 1.27]}, "top_over_the_lowest_form_eV": {"r²SCAN": 2.85}}], "lowest_route_along_[-101]": {"highest_hop": 2, "migration_barrier_eV": {"r²SCAN": 2.85, "PBEsol": 2.68, "RPBE": 2.65}}, "lowest_route_along_[1-21]": {"highest_hop": 2, "migration_barrier_eV": {"r²SCAN": 2.85, "PBEsol": 2.68, "RPBE": 2.65}}}], "result": {"in the perfect crystal": {"migration_barrier_eV": {"r²SCAN": 1.62, "PBEsol": 1.43, "RPBE": 1.36}}, "along [-101]": {"migration_barrier_eV": {"r²SCAN": 2.85, "PBEsol": 2.68, "RPBE": 2.65}}, "along [1-21]": {"migration_barrier_eV": {"r²SCAN": 2.85, "PBEsol": 2.68, "RPBE": 2.65}}, "segregation_energy_eV_negative_if_bound": {"r²SCAN": -1.78, "PBEsol": -1.84, "RPBE": -1.92}, "easiest_top_over_the_lowest_state_in_the_perfect_crystal_eV": {"r²SCAN": 1.07, "PBEsol": 0.84, "RPBE": 0.72}, "easiest_direction_less_the_perfect_crystal_eV": {"r²SCAN": 1.24, "PBEsol": 1.24, "RPBE": 1.29}, "agreement": "The methods agree on the sign. In r²SCAN, PBEsol and RPBE the migration barrier is higher along the interface. They span 0.05 eV, or 4% of the largest.", "with_the_segregation_energy_counted": {"about": "That difference plus the segregation energy is the change in the activation energy of the flux that this defect carries, while it's dilute and in equilibrium with the perfect crystal. A strongly bound one soon fills its sites, and then gains less. Another defect may carry more.", "easiest_direction_less_the_perfect_crystal_eV": {"r²SCAN": -0.54, "PBEsol": -0.59, "RPBE": -0.64}, "agreement": "The methods agree on the sign. In r²SCAN, PBEsol and RPBE that flux has a lower activation energy along the interface. They span 0.10 eV, or 16% of the largest."}, "log10_rates": {"about": "The common logarithm of (kT/h) exp(−E/kT), per second, with that migration barrier as E. The prefactor is assumed, and entropies and correlation are left out, so it may be off by a few powers of ten. It's for a defect that is already there.", "at_100_C": {"easiest direction": {"r²SCAN": -25.6, "PBEsol": -23.3, "RPBE": -22.9, "spread": 2.7}, "perfect crystal": {"r²SCAN": -9.0, "PBEsol": -6.4, "RPBE": -5.5, "spread": 3.5}}, "at_400_C": {"easiest direction": {"r²SCAN": -8.2, "PBEsol": -6.9, "RPBE": -6.7, "spread": 1.5}, "perfect crystal": {"r²SCAN": 1.0, "PBEsol": 2.4, "RPBE": 3.0, "spread": 2.0}}}}, "structures": {"of": "Sb in place of Si, with one Si vacancy, at the interface, relaxed in r²SCAN", "cell_A": [[9.3964, 3.255, 0.0], [-7.5171, 6.51, 0.0], [-0.1639, 0.9145, 26.5371]], "interface_at_z_A": 13.27, "symbols": "Co Co Co Co Co Co Co N N N N N N N N N N N N Ta Ta Ta Ta Ta Ta Ta Ta Ta Ta Ta Ta Si Si Si Si Si Si Si Si Si Si Si Si Si Si Co Co Co Co Co Co Co Co Co Co Co Co Co Co Co Co Co Co Co Co Co Co Co Co Co Co Co Co Ta Ta Ta Ta Ta Ta Ta Ta Ta Ta Ta Ta N N N N N N N N N N N N Ta Ta Ta Ta Ta Ta Ta Ta Ta Ta Ta Ta N N N N N N N N N N N N Ta Ta Ta Ta Ta Ta Ta Ta Ta Ta Ta Ta Si Si Si Si Si Si Si Si Si Si Si Si Si Si Si Si Si Si Si Si Si Si Si Si Si Si Si Si Si Si Si Si Si Si Si Si Si Si Si Si Si Si Si Si Si Si Si Si Si Si Si Si Si Si Sb", "lowest_form_A": [[-0.28, 9.35, 25.7], [5.3, 6.03, 25.63], [-5.94, 5.94, 25.7], [-0.35, 2.76, 25.63], [-2.2, 6.02, 25.65], [3.42, 2.76, 26.13], [1.46, 6.03, 25.7], [3.73, 4.38, 21.62], [-0.01, 7.63, 21.68], [0.94, 4.9, 21.61], [1.87, 2.2, 21.62], [-2.83, 8.19, 21.63], [-1.88, 5.46, 21.58], [-0.97, 2.74, 21.58], [-4.71, 6.03, 21.6], [5.61, 6.57, 21.57], [6.53, 3.84, 21.6], [1.85, 9.8, 21.67], [2.8, 7.1, 21.67], [5.26, 4.99, 23.02], [1.55, 8.18, 23.33], [2.44, 5.46, 23.11], [3.42, 2.76, 23.17], [-1.25, 8.77, 23.11], [-0.32, 5.97, 23.08], [0.57, 3.22, 23.02], [-3.07, 6.56, 23.03], [-2.21, 3.84, 23.08], [8.09, 4.4, 23.07], [-5.94, 7.06, 23.11], [4.4, 7.66, 23.07], [1.67, 10.32, 25.23], [-2.22, 3.85, 25.54], [-4.14, 7.26, 25.21], [1.7, 3.81, 25.21], [-0.37, 7.23, 25.24], [5.19, 3.73, 25.2], [3.33, 7.01, 25.23], [7.32, 3.99, 0.1], [-3.95, 4.06, 0.1], [1.69, 0.74, 0.13], [-0.13, 4.01, 0.1], [-2.02, 7.27, 0.14], [3.58, 4.04, 0.13], [1.71, 7.27, 0.1], [1.7, 7.31, 2.34], [7.33, 4.06, 2.33], [-3.93, 4.06, 2.34], [1.67, 0.78, 2.37], [-0.18, 4.04, 2.34], [-2.03, 7.29, 2.38], [3.58, 4.1, 2.38], [3.56, 6.31, 5.46], [1.69, 9.51, 5.44], [-2.08, 3.0, 5.41], [-3.97, 6.27, 5.45], [1.68, 3.02, 5.41], [-0.2, 6.27, 5.42], [5.45, 3.02, 5.41], [5.37, 5.2, 8.52], [3.55, 8.5, 8.68], [-0.22, 1.93, 8.45], [-2.1, 5.22, 8.4], [3.6, 2.0, 8.48], [1.7, 5.26, 8.47], [-0.24, 8.53, 8.51], [7.01, 4.26, 11.85], [-3.58, 3.69, 12.09], [-5.86, 6.96, 11.17], [0.44, 4.48, 12.12], [-2.03, 7.44, 11.72], [3.22, 4.12, 11.82], [1.99, 7.86, 11.22], [5.29, 4.91, 14.23], [1.57, 8.13, 14.31], [2.45, 5.4, 14.36], [3.43, 2.74, 14.33], [-1.22, 8.7, 14.32], [-0.33, 5.96, 14.45], [0.56, 3.26, 14.43], [-3.07, 6.55, 14.45], [-2.23, 3.83, 14.46], [8.12, 4.36, 14.39], [-5.93, 7.08, 14.26], [4.4, 7.63, 14.38], [3.74, 4.36, 15.79], [0.02, 7.62, 15.83], [0.92, 4.89, 15.87], [1.87, 2.18, 15.81], [-2.81, 8.19, 15.83], [-1.9, 5.44, 15.91], [-0.97, 2.73, 15.88], [-4.7, 6.01, 15.82], [5.6, 6.53, 15.82], [6.55, 3.83, 15.79], [1.87, 9.78, 15.79], [2.81, 7.06, 15.81], [5.3, 4.91, 17.24], [1.56, 8.16, 17.27], [2.49, 5.45, 17.27], [3.43, 2.74, 17.26], [-1.26, 8.71, 17.27], [-0.32, 6.0, 17.31], [0.61, 3.27, 17.3], [-3.15, 6.55, 17.3], [-2.21, 3.82, 17.3], [8.13, 4.36, 17.28], [-5.96, 7.08, 17.26], [4.36, 7.62, 17.27], [3.74, 4.37, 18.71], [-0.0, 7.63, 18.74], [0.93, 4.91, 18.73], [1.87, 2.19, 18.72], [-2.83, 8.18, 18.73], [-1.89, 5.46, 18.74], [-0.96, 2.73, 18.73], [-4.72, 6.0, 18.72], [5.61, 6.54, 18.72], [6.56, 3.82, 18.71], [1.86, 9.79, 18.73], [2.8, 7.09, 18.73], [5.3, 4.92, 20.16], [1.55, 8.17, 20.23], [2.49, 5.46, 20.19], [3.43, 2.75, 20.19], [-1.27, 8.72, 20.19], [-0.32, 6.01, 20.19], [0.61, 3.28, 20.17], [-3.15, 6.55, 20.17], [-2.21, 3.83, 20.17], [8.12, 4.36, 20.18], [-5.97, 7.09, 20.19], [4.36, 7.64, 20.18], [-5.82, 5.13, 1.58], [-0.18, 1.87, 1.57], [-2.05, 5.13, 1.57], [3.58, 1.89, 1.79], [1.69, 5.14, 1.58], [-0.17, 8.39, 1.58], [5.45, 5.15, 1.57], [1.68, 9.47, 3.15], [-2.06, 2.97, 3.12], [-3.94, 6.22, 3.15], [1.69, 2.98, 3.14], [-0.16, 6.21, 3.14], [5.46, 2.98, 3.13], [3.58, 6.26, 3.16], [-3.96, 4.1, 4.65], [-5.84, 7.35, 4.67], [-0.2, 4.09, 4.64], [-2.08, 7.35, 4.67], [3.56, 4.12, 4.68], [1.69, 7.35, 4.65], [7.34, 4.08, 4.64], [3.57, 8.46, 6.27], [-0.19, 1.93, 6.17], [-2.08, 5.18, 6.15], [3.57, 1.95, 6.18], [1.68, 5.19, 6.17], [-0.2, 8.45, 6.18], [5.43, 5.18, 6.19], [-2.12, 2.98, 7.66], [-3.94, 6.32, 7.72], [1.69, 3.07, 7.68], [-0.22, 6.35, 7.7], [5.44, 3.06, 7.7], [3.56, 6.33, 7.72], [1.66, 9.57, 7.7], [-3.84, 4.08, 9.13], [-5.82, 7.49, 9.04], [-2.06, 7.34, 9.33], [3.49, 4.11, 9.28], [1.61, 7.42, 9.06], [7.29, 4.21, 9.33], [-1.2, 2.84, 12.29], [-1.79, 5.27, 12.28], [3.52, 1.87, 10.71], [1.83, 5.55, 10.7], [-0.26, 8.68, 10.76], [5.27, 5.14, 10.76], [4.19, 8.1, 10.83], [-4.07, 6.3, 12.22], [1.61, 2.44, 12.2], [0.27, 6.86, 12.21], [5.14, 3.07, 12.19], [3.56, 6.36, 12.26], [1.58, 9.88, 12.19], [-0.28, 4.11, 9.63]], "top_of_the_easiest_route_A": [[-0.28, 9.35, 25.7], [5.3, 6.03, 25.63], [-5.94, 5.94, 25.7], [-0.35, 2.76, 25.63], [-2.2, 6.02, 25.65], [3.42, 2.76, 26.13], [1.46, 6.03, 25.7], [3.73, 4.38, 21.62], [-0.01, 7.63, 21.68], [0.94, 4.9, 21.61], [1.87, 2.2, 21.62], [-2.83, 8.19, 21.63], [-1.88, 5.46, 21.58], [-0.97, 2.74, 21.58], [-4.71, 6.03, 21.6], [5.61, 6.57, 21.57], [6.53, 3.84, 21.6], [1.85, 9.8, 21.67], [2.8, 7.1, 21.67], [5.26, 4.99, 23.02], [1.55, 8.18, 23.33], [2.44, 5.46, 23.11], [3.42, 2.76, 23.17], [-1.25, 8.77, 23.11], [-0.32, 5.97, 23.08], [0.57, 3.22, 23.02], [-3.07, 6.56, 23.03], [-2.21, 3.84, 23.08], [8.09, 4.4, 23.07], [-5.94, 7.06, 23.11], [4.4, 7.66, 23.07], [1.67, 10.32, 25.23], [-2.22, 3.85, 25.54], [-4.14, 7.26, 25.21], [1.7, 3.81, 25.21], [-0.37, 7.23, 25.24], [5.19, 3.73, 25.2], [3.33, 7.01, 25.23], [7.32, 3.99, 0.1], [-3.95, 4.06, 0.1], [1.69, 0.74, 0.13], [-0.13, 4.01, 0.1], [-2.02, 7.27, 0.14], [3.58, 4.04, 0.13], [1.71, 7.27, 0.1], [1.7, 7.26, 2.34], [7.34, 4.02, 2.33], [-3.93, 4.01, 2.34], [1.67, 0.73, 2.37], [-0.17, 4.0, 2.34], [-2.02, 7.24, 2.38], [3.58, 4.04, 2.37], [3.56, 6.15, 5.41], [1.71, 9.41, 5.39], [-2.06, 2.92, 5.42], [-3.92, 6.16, 5.43], [1.69, 2.89, 5.47], [-0.17, 6.15, 5.44], [5.46, 2.9, 5.39], [5.46, 5.07, 8.38], [3.64, 8.23, 8.44], [-0.35, 1.68, 8.53], [-2.02, 5.13, 8.55], [3.57, 1.81, 8.52], [1.66, 5.02, 8.52], [-0.18, 8.38, 8.4], [7.19, 3.63, 12.17], [-3.75, 3.88, 11.89], [-5.83, 7.22, 11.3], [-0.18, 3.98, 11.73], [-2.23, 7.01, 12.0], [3.5, 4.01, 11.81], [1.81, 7.28, 11.54], [5.32, 4.93, 14.18], [1.57, 8.14, 14.39], [2.44, 5.46, 14.33], [3.41, 2.8, 14.36], [-1.23, 8.71, 14.45], [-0.34, 6.01, 14.32], [0.53, 3.32, 14.39], [-3.11, 6.6, 14.45], [-2.2, 3.91, 14.4], [8.14, 4.36, 14.44], [-5.94, 7.12, 14.3], [4.4, 7.66, 14.35], [3.74, 4.39, 15.78], [-0.0, 7.62, 15.86], [0.91, 4.92, 15.84], [1.86, 2.23, 15.82], [-2.84, 8.21, 15.88], [-1.88, 5.5, 15.87], [-0.98, 2.76, 15.86], [-4.71, 6.02, 15.83], [5.61, 6.56, 15.79], [6.56, 3.86, 15.82], [1.88, 9.8, 15.84], [2.81, 7.08, 15.83], [5.3, 4.93, 17.24], [1.56, 8.18, 17.3], [2.49, 5.47, 17.26], [3.43, 2.76, 17.27], [-1.27, 8.73, 17.3], [-0.32, 6.01, 17.28], [0.61, 3.3, 17.28], [-3.15, 6.56, 17.3], [-2.21, 3.85, 17.28], [8.13, 4.39, 17.29], [-5.97, 7.1, 17.27], [4.36, 7.64, 17.26], [3.74, 4.39, 18.71], [-0.01, 7.64, 18.75], [0.93, 4.93, 18.72], [1.86, 2.21, 18.73], [-2.84, 8.19, 18.74], [-1.89, 5.47, 18.73], [-0.96, 2.76, 18.73], [-4.72, 6.02, 18.72], [5.61, 6.56, 18.71], [6.55, 3.85, 18.72], [1.86, 9.8, 18.74], [2.8, 7.1, 18.74], [5.3, 4.93, 20.15], [1.55, 8.18, 20.24], [2.49, 5.47, 20.19], [3.43, 2.76, 20.19], [-1.27, 8.72, 20.2], [-0.32, 6.01, 20.19], [0.61, 3.3, 20.17], [-3.15, 6.56, 20.17], [-2.21, 3.84, 20.16], [8.12, 4.38, 20.18], [-5.97, 7.1, 20.19], [4.36, 7.65, 20.18], [-5.81, 5.09, 1.58], [-0.18, 1.83, 1.57], [-2.04, 5.09, 1.57], [3.58, 1.83, 1.78], [1.7, 5.1, 1.58], [-0.17, 8.35, 1.58], [5.46, 5.1, 1.57], [1.68, 9.42, 3.12], [-2.05, 2.92, 3.13], [-3.93, 6.16, 3.14], [1.69, 2.92, 3.16], [-0.15, 6.15, 3.14], [5.47, 2.93, 3.12], [3.59, 6.2, 3.13], [-3.94, 3.99, 4.65], [-5.81, 7.24, 4.67], [-0.17, 3.99, 4.66], [-2.05, 7.24, 4.67], [3.56, 3.98, 4.68], [1.7, 7.24, 4.65], [7.34, 4.0, 4.64], [3.6, 8.32, 6.15], [-0.2, 1.81, 6.19], [-2.04, 5.08, 6.21], [3.59, 1.82, 6.2], [1.7, 5.06, 6.2], [-0.18, 8.32, 6.13], [5.45, 5.07, 6.12], [-2.07, 2.97, 7.72], [-3.9, 6.17, 7.72], [1.61, 2.84, 7.75], [-0.17, 6.19, 7.73], [5.42, 2.88, 7.69], [3.56, 6.08, 7.7], [1.77, 9.32, 7.65], [-3.86, 4.03, 9.25], [-5.84, 7.18, 9.1], [-0.21, 3.97, 9.32], [-2.0, 7.3, 9.38], [1.71, 7.21, 9.24], [7.84, 2.79, 10.24], [-0.13, 1.86, 10.74], [-1.98, 5.1, 10.82], [3.58, 1.73, 10.76], [3.49, 3.94, 9.26], [-0.18, 7.76, 12.26], [3.66, 8.25, 10.69], [-1.84, 2.6, 12.34], [-4.25, 6.06, 12.3], [1.72, 2.74, 12.24], [1.64, 5.08, 10.83], [5.16, 2.71, 12.3], [3.65, 6.23, 12.19], [1.91, 9.53, 12.31], [5.62, 4.9, 10.74]]}, "run_times": ["search for forms and paths on the learned potential PET-MAD, 3 runs (95 to 188 atoms): 30 to 17,178 s each on 16 vCPUs (AMD EPYC, AMD EPYC 9755).", "r²SCAN relaxations of forms, paths and saddles in the DFT code, 36 runs (95 to 188 atoms): 14 to 435 s each on one H100.", "force constants on the learned potential PET-MAD, from which DFT's optimiser starts, 31 runs (95 to 188 atoms): 63 to 668 s each on 8 vCPUs (AMD EPYC, AMD EPYC 9755, Intel Xeon).", "search for forms and paths on the learned potential PET-MAD, 23 runs (95 to 188 atoms): 2 to 1,655 s each on 8 vCPUs (AMD EPYC, AMD EPYC 9755, Intel Xeon).", "r²SCAN single point, with a search for lower electronic states, in the DFT code, 7 runs (188 atoms): 76 to 108 s each on one H100.", "PBEsol stresses of the perfect crystal, for its lattice, in the DFT code (3 atoms): 6 s on 16 vCPUs (AMD EPYC).", "PBEsol single point, with a search for lower electronic states, in the DFT code, 2 runs (188 atoms): 34 to 37 s each on one H100.", "RPBE stresses of the perfect crystal, for its lattice, in the DFT code (3 atoms): 6 s on 16 vCPUs (AMD EPYC).", "RPBE single point, with a search for lower electronic states, in the DFT code, 2 runs (188 atoms): 41 to 46 s each on one H100.", "r²SCAN single point, with a search for lower electronic states, in the DFT code (189 atoms): 73 s on one H200.", "PBEsol single point, with a search for lower electronic states, in the DFT code (189 atoms): 31 s on one H200.", "RPBE single point, with a search for lower electronic states, in the DFT code (189 atoms): 32 s on one H200.", "r²SCAN relaxations of forms, paths and saddles in the DFT code, 4 runs (95 atoms): 140 to 705 s each on 8 vCPUs (AMD EPYC, AMD EPYC 9755).", "r²SCAN single point, with a search for lower electronic states, in the DFT code, 7 runs (95 to 96 atoms): 340 to 838 s each on 8 vCPUs (AMD EPYC, AMD EPYC 9755).", "PBEsol single point, with a search for lower electronic states, in the DFT code, 4 runs (95 to 96 atoms): 219 to 419 s each on 8 vCPUs (AMD EPYC, AMD EPYC 9755).", "RPBE single point, with a search for lower electronic states, in the DFT code, 4 runs (95 to 96 atoms): 174 to 381 s each on 8 vCPUs (AMD EPYC, AMD EPYC 9755)."]}